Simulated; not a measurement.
{"formula": "Pd7Al3", "space_group": "C2/m", "property": "orbital make-up of the electronic states", "method": {"name": "r²SCAN, with Löwdin's projections of the states", "program": "our DFT code", "known_error": "In our tests on 61 crystals, our DFT code and VASP agreed within 0.05 eV on a centre and 1 point on a share nine times in ten, but another choice of orbitals often changes a share by 10 to 60% of itself, and typically moves a centre by 0.1 eV, or by 0.3 for an early metal's d and 0.7 for a metal's p."}, "notes": ["Our DFT code projects the states on free atoms' orbitals, made orthogonal by Löwdin's method, and our own script averages over energy, so counts and shares are approximate.", "A shell's centre is the mean energy of the middle 80% of its filled states, over all its element's atoms, and its marks are the means around their 10% and 90% points. Its count includes its share of the bonds, so a formally empty shell has one too.", "Energies are from the Fermi level, and states are counted down to −12 eV, or −17 for Al 3p. A shell may have gaps between its marks, so its centre is a mean and needn't be a level. Weight in a distant band can pull a mark far out, and the centre too.", "Densities of states are of both spins, and are converged to about 5%, except beside narrow peaks and in dips. Those at the Fermi level are averaged over about 0.1 eV, so beside a steep edge they take in its tail.", "The rest of the states lies in shells that aren't named, such as most elements' outer s, or in no orbital, as between the atoms. Most metals' empty p shells aren't projected on, so their neighbours' counts and shares take in part of that weight."], "values": {"filled_shells": {"Pd 4d": {"electrons_per_atom": 9.4, "centre_eV": -3.21, "lower_mark_eV": -5.2, "upper_mark_eV": -1.3}, "Al 3p": {"electrons_per_atom": 2.0, "centre_eV": -4.03, "lower_mark_eV": -6.5, "upper_mark_eV": -1.0}}, "states_at_the_fermi_level_per_eV_per_atom": 0.29, "mean_states_per_eV_per_atom_in_ranges_from_the_fermi_level": {"−1.5 to 0 eV": 0.65, "−0.3 to 0 eV": 0.29, "0 to 0.3 eV": 0.29, "0 to 1.5 eV": 0.3}, "shares_at_the_fermi_level_percent": {"Pd 4d": 48, "Al 3p": 30, "the rest": 22}, "states_at_the_fermi_level_per_eV_per_atom_of_its_element": {"Pd 4d": 0.2, "Al 3p": 0.29}}, "structure": {"cell": {"a": 13.567, "b": 4.061, "c": 5.412, "beta": 104.68}, "sites": [["Pd", "2a", 0, 0, 0], ["Pd", "4i", 0.2071, 0, 0.6399], ["Pd", "4i", 0.3756, 0, 0.116], ["Pd", "4i", 0.4171, 0, 0.643], ["Al", "2c", 0, 0, 0.5], ["Al", "4i", 0.1921, 0, 0.1574]], "relaxed_in": "r²SCAN", "starting_structure": "a calculated one, made by putting other elements into a structure from the Materials Project or the Crystallography Open Database and relaxing it with the learned potential PET-OMat"}, "ground_state": {"method": "r²SCAN", "program": "our DFT code", "energy_above_hull_meV_per_atom": 1, "magnetic_order": "none"}, "notes_on_the_results": {"notes": ["Within 1.5 eV of the Fermi level the density of states, per eV and atom and averaged over about 0.1 eV, is highest (1.11) at the lower end of that range. Within 1.5 eV of the Fermi level it is lowest (0.24) at the upper end of that range."]}, "run_times": {"this_property": ["Our DFT code, r²SCAN single point with density of states (10 atoms, 567 k-points, 3,757-point k-mesh for the density of states): 46 s on 16 vCPUs (AMD EPYC)."]}}